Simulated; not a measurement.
{"formula": "K3Co2H9", "space_group": "P6_3/mmc", "property": "effective masses", "method": {"name": "r²SCAN without spin–orbit coupling or phonons, as the bare bands' conductivity masses, averaged over each edge's carriers at 300 K", "program": "The DFT code and BoltzTraP2 26.3.1"}, "notes": ["A carrier's mass is the harmonic mean over directions.", "The distance to the next band is the least at one k-point, among the states within 0.1 eV of the edge.", "Values are capped at 50 mₑ. A heavier mass is only rough, and the interpolation's noise can make it far too light.", "The remaining notes are on the crystal's structure and ground state.", "The gap in r²SCAN is typically 20 to 30% too narrow, by our tests."], "caution": "Some of these results are doubtful; see the notes after them.", "values": {"electron_mass_mₑ": 1.7, "electron_masses_by_direction_mₑ": {"in the ab plane": 2.5, "along c": 1.1}, "electron_density_of_states_mass_mₑ": 3.7, "effective_density_of_conduction_states_at_300_K_per_cm3": 1.8e+20, "conduction_bottom_at": "M", "distance_to_the_next_conduction_band_eV": 0.18, "hole_mass_mₑ": "over 50", "hole_masses_by_direction_mₑ": {"in the ab plane": "over 50", "along c": "over 50"}, "hole_density_of_states_mass_mₑ": 50, "effective_density_of_valence_states_at_300_K_per_cm3": 8.8e+21, "valence_top_at": "Γ", "distance_to_the_next_valence_band_eV": 0.0}, "structure": {"cell": {"a": 5.561, "c": 13.65}, "sites": [["K", "2b", 0, 0, 0.25], ["K", "4f", "1/3", "2/3", 0.0829], ["Co", "4f", "1/3", "2/3", 0.669], ["H", "6h", 0.5354, 0.0708, 0.25], ["H", "12k", 0.2116, 0.4232, 0.6009]], "relaxed_in": "r²SCAN", "starting_structure": "a calculated one from the Alexandria database"}, "ground_state": {"method": "r²SCAN", "program": "dft", "energy_above_hull_meV_per_atom": 0, "magnetic_order": "none"}, "notes_on_the_results": {"notes": ["The valence band comes within 0.02 eV of its top at M too.", "Holes, whose edge lies at Γ: 1800 mₑ in the ab plane and 620 along c, with a harmonic mean of 1100. Their band comes within 0.02 eV of that edge at M, where the gap counts as direct. Their density-of-states mass, with all bands and valleys, is 49.9 mₑ. At the edge's own wavevector, the next band lies 0.02 eV lower. Among the states within 0.1 eV of the edge, that vertical distance falls to zero.", "The gap of these bands, 1.84 eV, is well under HSE06's with spin–orbit coupling, 3.90, but HSE06 can overstate the gaps of such compounds, so either may be the nearer.", "A check of the slopes at some points suggests that the interpolation makes the holes about 12% too heavy."], "on_the_method": {"known_error": "We have no test on bands as narrow as its holes', whose masses depend strongly on the functional, and whose real carriers often hop as small polarons."}}, "run_times": {"this_property": ["r²SCAN single point with band energies, 6 runs (28 atoms, 32 k-points): from 13 s (bands at 20 k-points) to 33 s (bands at 320 k-points) on 16 vCPUs (Intel Xeon), summing to 2.1 min.", "BoltzTraP2, band interpolation and Boltzmann transport (28 atoms, 10 bands, 519 irreducible k-points): 14 s on 4 vCPUs (Intel Xeon).", "Together these used 35 vCPU-minutes."]}}